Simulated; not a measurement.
{"formula": "TlPbTmCl6", "space_group": "P-31c", "property": "band gap", "method": {"name": "HSE06, without phonons or spin–orbit coupling, but for the values that name the coupling", "program": "Our DFT code (and our DFT code for the ground state's spin–orbit coupling)", "known_error": "In our tests on ten halides of Tl or Pb, HSE06 without spin–orbit coupling missed the measured gap by 0.3 eV on average, either way."}, "notes": ["Real 4f levels can lie within the gap, and absorb light below it.", "In our tests on five halides of Tl or Pb, HSE06's gap with the coupling was 0.4 to 1.0 eV narrower than the measured one.", "The remaining notes are on the crystal's structure and ground state.", "Tm is calculated as trivalent, with its 4f electrons held in the core, so their moment and levels are left out. Its PAW file is pslibrary's, regenerated with an added f projector that was set by agreement with VASP.", "Tm's empty 4f level may really lie below the conduction band, and narrow the gap."], "values": {"band_gap_eV": 4.97, "gap_type": "direct", "valence_top_at": "Γ", "conduction_bottom_at": "Γ", "least_direct_gap_eV": 4.97, "band_gap_with_spin_orbit_eV": 4.24, "least_direct_gap_with_spin_orbit_eV": 4.27}, "structure": {"cell": {"a": 7.241, "c": 12.646}, "sites": [["Tl", "2b", 0, 0, 0], ["Pb", "2c", "1/3", "2/3", 0.25], ["Tm", "2d", "2/3", "1/3", 0.25], ["Cl", "12i", 0.0299, 0.3854, 0.6313]], "relaxed_in": "r²SCAN+rVV10", "starting_structure": "a calculated one from the Alexandria database"}, "ground_state": {"method": "r²SCAN+rVV10", "program": "Our DFT code, and our DFT code for spin–orbit coupling", "energy_above_hull_meV_per_atom": 30, "band_gap_eV": 4.41, "band_gap_with_spin_orbit_eV": 3.68, "magnetic_order_without_4f_moments": "none"}, "notes_on_the_results": {"notes": ["The gap with spin–orbit coupling is HSE06's, less the 0.73 eV that the coupling takes from the gap in r²SCAN+rVV10 on this structure. That is only an estimate. The least direct gap with it is estimated in the same way. HSE06 itself wasn't run with the coupling, which the build that ran it can't add with 4f electrons in the core.", "The remaining notes are on the crystal's structure and ground state.", "The earlier builds can't add it with PAW files that hold 4f electrons in the core. The two runs' gaps are 3.67 eV with the coupling and 4.40 eV without it, and the gap that is given adds that change to the ground state's own."]}, "run_times": {"this_property": ["Our DFT code, HSE06 single point with band energies (18 atoms, 12 k-points, bands at 3 k-points): 2.6 min on 16 vCPUs (Intel Xeon)."]}}